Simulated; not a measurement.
{"formula": "PdAu5Zn4", "space_group": "P4/mmm", "property": "relaxed structure and formation energy", "method": {"name": "r²SCAN", "program": "dft", "known_error": "On alloys and other crystals with few anions or none in our tests, it missed measured formation enthalpies by 0.05 eV per atom and volumes by 1.5% on average. Its competing phases and elements may have used any of our builds. Put on one zero, their energies agreed within 0.13 meV per atom in nine of ten, but about one magnetic run in fifty ended in another state."}, "notes": ["A learned potential took the relaxation's first steps, and DFT finished it. No distortion of lower symmetry was looked for, except any that an order of spins or orbitals brings, so the crystal may be unstable against one.", "The values with spin–orbit coupling rest on a further run, with no atom moved. All the others leave it out.", "The hull is built from a list of measured and predicted phases of these elements, in the same method. Most of those were relaxed by a learned potential and then loosely by DFT, which in a few left the potential's cell as it was.", "In our tests the cohesive energies of 22 transition metals missed by 0.4 eV per atom on average, and a compound carries its elements' errors in proportion.", "The states at the Fermi level are averaged over about 0.1 eV.", "A label such as Au1 counts that element's sites, in the structure's order.", "The formation energy is relative to fcc Pd (ferromagnetic in r²SCAN, unlike the real metal; the moments lower that metal by about 10 meV per Pd atom), fcc Au and hcp Zn.", "Our list of phases has no other structure of this formula, so none was compared."], "caution": "Some of these results are doubtful; see the notes after them.", "structure": {"cell": {"a": 3.152, "c": 15.802}, "sites": [["Pd", "1a", 0, 0, 0], ["Au", "1d", 0.5, 0.5, 0.5], ["Au", "2h", 0.5, 0.5, 0.1076], ["Au", "2h", 0.5, 0.5, 0.3019], ["Zn", "2g", 0, 0, 0.1999], ["Zn", "2g", 0, 0, 0.4009]], "relaxed_in": "r²SCAN", "before_relaxation": {"source": "a calculated one from the Alexandria database", "space_group": "P4/mmm", "cell": {"a": 3.23, "c": 15.609}, "sites": [["Pd", "1a", 0, 0, 0], ["Au", "1d", 0.5, 0.5, 0.5], ["Au", "2h", 0.5, 0.5, 0.1063], ["Au", "2h", 0.5, 0.5, 0.3014], ["Zn", "2g", 0, 0, 0.1987], ["Zn", "2g", 0, 0, 0.4006]]}}, "values": {"formation_energy_eV_per_atom": -0.216, "energy_above_hull_meV_per_atom": 56, "cohesive_energy_eV_per_atom": 2.93, "band_gap_eV": 0.0, "states_at_fermi_level_per_eV_per_atom": 0.28, "unenhanced_sommerfeld_coefficient_mJ_per_K2_per_mol_of_atoms": 0.65, "density_g_per_cm3": 14.31, "volume_Å3_per_atom": 15.7, "magnetic_order": "none", "formation_energy_with_spin_orbit_eV_per_atom": -0.222, "band_gap_with_spin_orbit_eV": 0.0, "states_at_fermi_level_with_spin_orbit_per_eV_per_atom": 0.28, "dimensions_of_bonding": 3, "is_polar": false, "nearest_neighbours_Å": {"Au–Zn": 2.66, "Pd–Au": 2.8}, "neighbours": {"Pd": "8 Au at 2.80 Å, 4 Pd at 3.15 Å and 2 Zn at 3.16 Å", "Au1": "8 Zn at 2.72 Å and 6 Au (2 at 3.13 and 4 at 3.15 Å)", "Au2": "4 Zn at 2.66 Å, 4 Pd at 2.80 Å and 5 Au (1 at 3.07 and 4 at 3.15 Å)", "Au3": "8 Zn (4 at 2.72 and 4 at 2.75 Å) and 6 Au (1 at 3.07, 1 at 3.13 and 4 at 3.15 Å)", "Zn1": "8 Au (4 at 2.66 and 4 at 2.75 Å), 5 Zn (4 at 3.15 and 1 at 3.18 Å) and 1 Pd at 3.16 Å", "Zn2": "8 Au at 2.72 Å and 6 Zn (1 at 3.13, 4 at 3.15 and 1 at 3.18 Å)"}, "lowest_mixture_of_other_formulas": [{"formula": "Au5Zn3", "space_group": "Ibam", "share_of_atoms": 0.8, "formation_energy_eV_per_atom": -0.192, "structure_is_from": "the Materials Project"}, {"formula": "PdZn", "space_group": "P4/mmm", "share_of_atoms": 0.2, "formation_energy_eV_per_atom": -0.596, "structure_is_from": "the Materials Project"}], "energy_above_that_mixture_meV_per_atom": 56}, "notes_on_the_results": {"notes": ["In a separate calculation of its elastic constants at 0 K, a strain lowered the structure's energy, so it came out mechanically unstable. These values are for it undistorted.", "No lower state came from starting with parallel or opposed spins."]}, "run_times": {"relaxation_and_ground_state": ["The learned potential PET-MAD, first guess at the structure, which DFT may not use (10 atoms): 14 s on 4 vCPUs (AMD EPYC).", "r²SCAN single point, 6 runs (10 atoms): from 11 s (50 k-points, spin-polarised) to 26 s (256 k-points, spin-polarised, light settings) on 4 vCPUs (Intel Xeon), summing to 2.0 min.", "r²SCAN single point, 4 runs (20 atoms, 128 k-points, spin-polarised, light settings): 8 to 13 s each on 16 vCPUs (AMD EPYC), summing to 40 s.", "r²SCAN relaxation, 2 runs (10 atoms): 11 s (256 k-points, 10 steps) and 14 s (576 k-points, 6 steps) on 16 vCPUs (AMD EPYC).", "r²SCAN single point with band energies (10 atoms, 324 k-points, bands at 162 k-points): 12 s on 16 vCPUs (Intel Xeon).", "r²SCAN single point with density of states (10 atoms, 162 k-points, 1,296-point k-mesh for the density of states): 31 s on 4 vCPUs (Intel Xeon).", "r²SCAN+SOC single point with density of states (10 atoms, 162 k-points, 1,296-point k-mesh for the density of states): 32 s on 16 vCPUs (AMD EPYC).", "Together these used 40 vCPU-minutes."]}}